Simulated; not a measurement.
{"formula": "KSrCuBr4", "space_group": "P2_1/m", "property": "effective masses", "method": {"name": "r²SCAN+rVV10 without spin–orbit coupling or phonons, as the bare bands' conductivity masses, averaged over each edge's carriers at 300 K", "program": "The DFT code and BoltzTraP2 26.3.1", "known_error": "We have no test on bands as narrow as its holes', whose masses depend strongly on the functional, and whose real carriers often hop as small polarons, while in our tests the electrons' masses of 12 semiconductors were 8% off HSE06's."}, "notes": ["A carrier's mass is the harmonic mean over directions.", "The distance to the next band is the least at one k-point, among the states within 0.1 eV of the edge.", "Coordinates of k are in the reciprocal axes of the conventional cell.", "The remaining notes are on the crystal's structure and ground state.", "r²SCAN binds monovalent Cu in halides too weakly against divalent Cu and the metal, by 0.3 to 0.5 eV for each Cu atom in our tests against measurement. So it makes the real CuCl, CuBr and CuI unstable, and halides with less Cu too stable.", "r²SCAN+rVV10 puts Cu's and Ag's filled d levels too high, so such a compound's gap is typically 1 to 2 eV too narrow, and can close."], "values": {"electron_mass_mₑ": 0.35, "electron_masses_by_direction_mₑ": {"along c": 0.32, "along b": 0.35, "normal to the bc plane": 0.39}, "electron_density_of_states_mass_mₑ": 0.35, "effective_density_of_conduction_states_at_300_K_per_cm3": 5.1e+18, "conduction_bottom_at": "Γ", "distance_to_the_next_conduction_band_eV": 1.25, "hole_mass_mₑ": 3.1, "hole_masses_by_direction_mₑ": {"along b": 1.1, "at 5° from the normal to the bc plane": 14, "at 5° from c": 38}, "hole_density_of_states_mass_mₑ": 5.6, "effective_density_of_valence_states_at_300_K_per_cm3": 3.3e+20, "valence_top_at": "zone-boundary point k = (0.5, 0, 0)", "distance_to_the_next_valence_band_eV": 0.01}, "structure": {"cell": {"a": 6.877, "b": 7.184, "c": 8.862, "beta": 108.63}, "sites": [["K", "2e", 0.2353, 0.25, 0.0558], ["Sr", "2e", 0.2348, 0.25, 0.559], ["Cu", "2e", 0.7673, 0.25, 0.6844], ["Br", "2e", 0.569, 0.25, 0.4046], ["Br", "2e", 0.5851, 0.25, 0.8742], ["Br", "4f", 0.0145, 0.5077, 0.7325]], "relaxed_in": "r²SCAN+rVV10", "starting_structure": "a calculated one from the Alexandria database"}, "ground_state": {"method": "r²SCAN+rVV10", "program": "dft", "energy_above_hull_meV_per_atom": 29, "magnetic_order": "none"}, "run_times": {"this_property": ["r²SCAN+rVV10 single point with band energies, 6 runs (14 atoms, 24 k-points): from 11 s (bands at 320 k-points) to 46 s (bands at 90 k-points) on 16 vCPUs, summing to 2.2 min.", "BoltzTraP2, band interpolation and Boltzmann transport (14 atoms, 7 bands, 602 irreducible k-points): 15 s on 4 vCPUs (AMD EPYC).", "Together these used 37 vCPU-minutes."]}}